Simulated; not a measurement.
{"material": "monolayer SnO on Zn(0001)", "family": "contacts to monolayer semiconductors", "design": {"channel": "SnO", "contact": "Zn", "face": null}, "system": "monolayer SnO on Zn(0001)", "channel": "SnO", "contact": "Zn", "contact_structure": "hcp", "contact_face": "(0001)", "method": "One unstrained sheet on a slab of the contact, relaxed in r²SCAN+rVV10 by our DFT code, with 0.1 eV of Gaussian smearing, from a structure that the learned potential PET-MAD had chosen and relaxed. The free sheet's HSE06 band edges, with spin–orbit shifts from r²SCAN in VASP, are placed by the electrostatic potential at the sheet's innermost atoms. The values are the cells' weighted mean.", "check_against_measurements": {"summary": "Against published spectra of 18 monolayers on clean conductors (such as those of Bruix et al.), hole barriers were 0.20 eV off (root mean square, and 0.64 at worst), and the change from one channel to another 0.13 eV off, while three monolayer transistors' electron barriers (Xing et al. and Liu et al.) were 0.16 to 0.63 eV under the calculated ones. The change from one contact to another is much less sure: in those spectra it was 0.23 eV off, no better than predicting no change (0.20), and in devices, mostly of thicker flakes that were calculated as one sheet, it was 0.34 eV off against 0.42, a gain that rests on one laboratory's series, with only 5 of 14 large calculated changes measured at half their size or more. One more measured contact gave no result, as its relaxation didn't settle. A later comparison, with one spectrum each of MoSSe, WSSe, PtTe₂, phosphorene, arsenene and PbI₂ (such as that of Sakano et al.), was worse: their hole barriers were 0.38 eV off (0.73 for phosphorene), and a change of channel 0.41 eV, against 0.73 for predicting none. Beyond those, only the dichalcogenides of Mo and W, PtSe₂, InSe and GaSe were compared. The other properties, the metallic compounds and most of the other contacts weren't.", "properties": {"electron barrier": {"bar": "missed, with an error of 0.23 eV in a change of contact in spectra, against 0.20 for predicting no change, though it met the bar in devices and, over all the spectra, for a change of channel", "least_change_taken_as_resolved": "0.45 eV"}, "hole barrier": {"bar": "missed, with an error of 0.23 eV in a change of contact in spectra, against 0.20 for predicting no change, though it met the bar in devices and, over all the spectra, for a change of channel", "least_change_taken_as_resolved": "0.45 eV"}}, "failed": {"a barrier's change between two contacts, against spectra": "an error in a change of 0.23 eV, against a bar of 0.40 and 0.20 for predicting no change, though it beat that against devices"}}, "limits": "This is an ideal, clean and static contact to an undoped sheet, unlike a metal that is evaporated straight onto one. The free sheet's edges are moved rigidly, which leaves out the contact's screening of the gap and the mixing of their states. Barriers read from transistors can be far lower. Only pure Fe, Co and Ni have spin, and no charge density wave is looked for, though a contact's free top layer can relax into one. The sheet can shift one thin slab's work function by up to about 0.3 eV.", "definitions": "The electron barrier is the sheet's conduction edge less the Fermi level, and the hole barrier the Fermi level less its valence edge. The spacing is between the two facing planes of atoms. The work of separation parts the two without letting either relax.", "free_sheet": {"structure": "litharge type", "lattice_A": [3.755, 3.755], "ionisation_energy_eV": 6.131, "electron_affinity_eV": 2.143}, "values": {"electron_barrier_eV": 1.574, "hole_barrier_eV": 2.415, "work_function_of_slab_underside_eV": 4.307, "vacuum_level_change_on_adding_sheet_eV": -0.573, "rigid_work_of_separation_J_per_m2": 0.421, "spacing_between_outer_planes_A": 3.161}, "cells": [{"contact_thickness": "4 planes", "contact_strains": [0.0167, -0.0217], "area_A2": 70.5, "weight": 0.5, "values": {"electron_barrier_eV": 1.639, "hole_barrier_eV": 2.349, "work_function_of_slab_underside_eV": 4.335, "vacuum_level_change_on_adding_sheet_eV": -0.541, "rigid_work_of_separation_J_per_m2": 0.394, "spacing_between_outer_planes_A": 3.227}, "largest_force_eV_per_A": 0.038, "structure_from_learned_potential": {"cell_A": [[3.755, 3.755, 0.0], [-11.265, 7.51, 0.0], [0.0, 0.0, 27.01]], "symbols": ["Sn", "Sn", "O", "O", "Sn", "Sn", "O", "O", "Sn", "Sn", "O", "O", "Sn", "Sn", "O", "O", "Sn", "Sn", "O", "O", "Zn", "Zn", "Zn", "Zn", "Zn", "Zn", "Zn", "Zn", "Zn", "Zn", "Zn", "Zn", "Zn", "Zn", "Zn", "Zn", "Zn", "Zn", "Zn", "Zn", "Zn", "Zn", "Zn", "Zn", "Zn", "Zn", "Zn", "Zn", "Zn", "Zn", "Zn", "Zn", "Zn", "Zn", "Zn", "Zn", "Zn", "Zn", "Zn", "Zn", "Zn", "Zn", "Zn", "Zn", "Zn", "Zn", "Zn", "Zn"], "positions_A": [[-13.576, 14.59, 20.01], [-11.693, 16.472, 17.67], [-13.575, 16.468, 18.819], [-11.729, 14.566, 18.794], [-9.596, 10.959, 19.737], [-7.832, 12.957, 17.413], [-9.754, 12.796, 18.537], [-7.696, 11.076, 18.457], [-9.775, 14.54, 19.929], [-7.999, 16.506, 17.598], [-9.852, 16.439, 18.851], [-7.862, 14.662, 18.813], [-6.082, 7.16, 19.927], [-4.113, 8.931, 17.595], [-5.961, 9.07, 18.794], [-4.189, 7.079, 18.828], [-5.923, 11.075, 19.734], [-3.929, 12.844, 17.413], [-5.828, 12.961, 18.437], [-4.073, 10.936, 18.542], [-6.905, 8.776, 14.667], [-4.375, 8.173, 14.737], [-8.764, 6.874, 14.227], [-6.228, 6.292, 14.259], [-3.771, 5.631, 14.8], [-1.236, 5.032, 14.743], [1.223, 4.396, 14.242], [-5.66, 3.743, 14.287], [-3.106, 3.175, 14.269], [-0.628, 2.495, 14.666], [1.859, 1.889, 14.214], [-0.014, 0.002, 14.221], [-5.841, 7.718, 11.863], [-3.338, 7.092, 11.863], [-7.718, 5.841, 11.863], [-5.215, 5.215, 11.863], [-2.712, 4.589, 11.863], [-0.209, 3.964, 11.863], [2.295, 3.338, 11.863], [-0.834, 6.467, 11.863], [-2.086, 2.086, 11.863], [0.417, 1.46, 11.863], [-8.344, 8.344, 11.863], [-6.467, 10.222, 11.863], [-6.884, 8.761, 9.449], [-4.381, 8.136, 9.449], [-8.761, 6.884, 9.449], [-6.258, 6.258, 9.449], [-3.755, 5.632, 9.449], [-1.252, 5.006, 9.449], [1.252, 4.381, 9.449], [-5.632, 3.755, 9.449], [-3.129, 3.129, 9.449], [-0.626, 2.503, 9.449], [1.877, 1.877, 9.449], [0.0, 0.0, 9.449], [-5.841, 7.718, 7.0], [-3.338, 7.092, 7.0], [-7.718, 5.841, 7.0], [-5.215, 5.215, 7.0], [-2.712, 4.589, 7.0], [-0.209, 3.964, 7.0], [2.295, 3.338, 7.0], [-0.834, 6.467, 7.0], [-2.086, 2.086, 7.0], [0.417, 1.46, 7.0], [-8.344, 8.344, 7.0], [-6.467, 10.222, 7.0]]}, "structure_after_dft": {"cell_A": [[3.755, 3.755, 0.0], [-11.265, 7.51, 0.0], [0.0, 0.0, 27.01]], "symbols": ["Sn", "Sn", "O", "O", "Sn", "Sn", "O", "O", "Sn", "Sn", "O", "O", "Sn", "Sn", "O", "O", "Sn", "Sn", "O", "O", "Zn", "Zn", "Zn", "Zn", "Zn", "Zn", "Zn", "Zn", "Zn", "Zn", "Zn", "Zn", "Zn", "Zn", "Zn", "Zn", "Zn", "Zn", "Zn", "Zn", "Zn", "Zn", "Zn", "Zn", "Zn", "Zn", "Zn", "Zn", "Zn", "Zn", "Zn", "Zn", "Zn", "Zn", "Zn", "Zn", "Zn", "Zn", "Zn", "Zn", "Zn", "Zn", "Zn", "Zn", "Zn", "Zn", "Zn", "Zn"], "positions_A": [[-13.656, 14.513, 20.046], [-11.791, 16.406, 17.689], [-13.644, 16.424, 18.96], [-11.789, 14.503, 18.9], [-9.54, 11.03, 19.674], [-7.785, 13.037, 17.367], [-9.714, 12.858, 18.473], [-7.617, 11.163, 18.401], [-9.764, 14.538, 19.915], [-8.021, 16.54, 17.582], [-9.912, 16.383, 18.804], [-7.815, 14.713, 18.806], [-6.087, 7.188, 19.949], [-4.088, 8.938, 17.607], [-5.914, 9.138, 18.824], [-4.253, 7.03, 18.807], [-5.873, 11.157, 19.693], [-3.847, 12.894, 17.385], [-5.752, 13.053, 18.375], [-4.017, 11.0, 18.527], [-6.908, 8.775, 14.551], [-4.389, 8.156, 14.34], [-8.771, 6.888, 14.207], [-6.262, 6.284, 14.217], [-3.752, 5.639, 14.338], [-1.232, 5.015, 14.477], [1.249, 4.381, 14.198], [-5.632, 3.757, 14.223], [-3.099, 3.138, 14.214], [-0.616, 2.488, 14.545], [1.87, 1.881, 14.142], [-0.003, -0.0, 14.142], [-5.841, 7.718, 11.854], [-3.338, 7.092, 11.854], [-7.718, 5.841, 11.854], [-5.215, 5.215, 11.854], [-2.712, 4.589, 11.854], [-0.209, 3.964, 11.854], [2.295, 3.338, 11.854], [-0.834, 6.467, 11.854], [-2.086, 2.086, 11.854], [0.417, 1.46, 11.854], [-8.344, 8.344, 11.854], [-6.467, 10.222, 11.854], [-6.884, 8.761, 9.5], [-4.381, 8.136, 9.5], [-8.761, 6.884, 9.5], [-6.258, 6.258, 9.5], [-3.755, 5.632, 9.5], [-1.252, 5.006, 9.5], [1.252, 4.381, 9.5], [-5.632, 3.755, 9.5], [-3.129, 3.129, 9.5], [-0.626, 2.503, 9.5], [1.877, 1.877, 9.5], [0.0, 0.0, 9.5], [-5.841, 7.718, 7.108], [-3.338, 7.092, 7.108], [-7.718, 5.841, 7.108], [-5.215, 5.215, 7.108], [-2.712, 4.589, 7.108], [-0.209, 3.964, 7.108], [2.295, 3.338, 7.108], [-0.834, 6.467, 7.108], [-2.086, 2.086, 7.108], [0.417, 1.46, 7.108], [-8.344, 8.344, 7.108], [-6.467, 10.222, 7.108]]}}, {"contact_thickness": "5 planes", "contact_strains": [0.0167, -0.0217], "area_A2": 70.5, "weight": 0.5, "values": {"electron_barrier_eV": 1.508, "hole_barrier_eV": 2.48, "work_function_of_slab_underside_eV": 4.28, "vacuum_level_change_on_adding_sheet_eV": -0.605, "rigid_work_of_separation_J_per_m2": 0.447, "spacing_between_outer_planes_A": 3.095}, "largest_force_eV_per_A": 0.011, "structure_from_learned_potential": {"cell_A": [[3.755, 3.755, 0.0], [-11.265, 7.51, 0.0], [0.0, 0.0, 29.418]], "symbols": ["Sn", "Sn", "O", "O", "Sn", "Sn", "O", "O", "Sn", "Sn", "O", "O", "Sn", "Sn", "O", "O", "Sn", "Sn", "O", "O", "Zn", "Zn", "Zn", "Zn", "Zn", "Zn", "Zn", "Zn", "Zn", "Zn", "Zn", "Zn", "Zn", "Zn", "Zn", "Zn", "Zn", "Zn", "Zn", "Zn", "Zn", "Zn", "Zn", "Zn", "Zn", "Zn", "Zn", "Zn", "Zn", "Zn", "Zn", "Zn", "Zn", "Zn", "Zn", "Zn", "Zn", "Zn", "Zn", "Zn", "Zn", "Zn", "Zn", "Zn", "Zn", "Zn", "Zn", "Zn", "Zn", "Zn", "Zn", "Zn", "Zn", "Zn", "Zn", "Zn", "Zn", "Zn", "Zn", "Zn"], "positions_A": [[-9.864, 12.757, 22.336], [-7.899, 14.533, 20.007], [-9.744, 14.673, 21.221], [-7.967, 12.684, 21.252], [-6.012, 8.913, 22.343], [-4.234, 10.877, 20.01], [-6.089, 10.81, 21.254], [-4.102, 9.035, 21.222], [-6.072, 12.702, 22.418], [-4.186, 14.582, 20.079], [-6.086, 14.562, 21.205], [-4.208, 12.69, 21.214], [-2.182, 5.423, 22.153], [-0.192, 7.196, 19.832], [-2.08, 7.321, 20.867], [-0.347, 5.274, 20.945], [-2.089, 9.081, 22.156], [-0.319, 11.074, 19.831], [-2.236, 10.92, 20.956], [-0.193, 9.189, 20.874], [-6.862, 8.808, 16.693], [-4.386, 8.129, 17.084], [-8.745, 6.909, 17.164], [-6.286, 6.276, 16.667], [-3.77, 5.635, 16.65], [-1.254, 4.993, 16.651], [1.283, 4.414, 16.691], [-5.654, 3.766, 16.633], [-3.154, 3.144, 17.084], [-0.62, 2.538, 17.166], [1.852, 1.866, 16.711], [-0.015, -0.001, 17.215], [-5.841, 7.718, 14.277], [-3.338, 7.092, 14.277], [-7.718, 5.841, 14.277], [-5.215, 5.215, 14.277], [-2.712, 4.589, 14.277], [-0.209, 3.964, 14.277], [2.295, 3.338, 14.277], [-0.834, 6.467, 14.277], [-2.086, 2.086, 14.277], [0.417, 1.46, 14.277], [-8.344, 8.344, 14.277], [-6.467, 10.222, 14.277], [-6.884, 8.761, 11.858], [-4.381, 8.136, 11.858], [-8.761, 6.884, 11.858], [-6.258, 6.258, 11.858], [-3.755, 5.632, 11.858], [-1.252, 5.006, 11.858], [1.252, 4.381, 11.858], [-5.632, 3.755, 11.858], [-3.129, 3.129, 11.858], [-0.626, 2.503, 11.858], [1.877, 1.877, 11.858], [0.0, 0.0, 11.858], [-5.841, 7.718, 9.455], [-3.338, 7.092, 9.455], [-7.718, 5.841, 9.455], [-5.215, 5.215, 9.455], [-2.712, 4.589, 9.455], [-0.209, 3.964, 9.455], [2.295, 3.338, 9.455], [-0.834, 6.467, 9.455], [-2.086, 2.086, 9.455], [0.417, 1.46, 9.455], [-8.344, 8.344, 9.455], [-6.467, 10.222, 9.455], [-6.884, 8.761, 7.0], [-4.381, 8.136, 7.0], [-8.761, 6.884, 7.0], [-6.258, 6.258, 7.0], [-3.755, 5.632, 7.0], [-1.252, 5.006, 7.0], [1.252, 4.381, 7.0], [-5.632, 3.755, 7.0], [-3.129, 3.129, 7.0], [-0.626, 2.503, 7.0], [1.877, 1.877, 7.0], [0.0, 0.0, 7.0]]}, "structure_after_dft": {"cell_A": [[3.755, 3.755, 0.0], [-11.265, 7.51, 0.0], [0.0, 0.0, 29.418]], "symbols": ["Sn", "Sn", "O", "O", "Sn", "Sn", "O", "O", "Sn", "Sn", "O", "O", "Sn", "Sn", "O", "O", "Sn", "Sn", "O", "O", "Zn", "Zn", "Zn", "Zn", "Zn", "Zn", "Zn", "Zn", "Zn", "Zn", "Zn", "Zn", "Zn", "Zn", "Zn", "Zn", "Zn", "Zn", "Zn", "Zn", "Zn", "Zn", "Zn", "Zn", "Zn", "Zn", "Zn", "Zn", "Zn", "Zn", "Zn", "Zn", "Zn", "Zn", "Zn", "Zn", "Zn", "Zn", "Zn", "Zn", "Zn", "Zn", "Zn", "Zn", "Zn", "Zn", "Zn", "Zn", "Zn", "Zn", "Zn", "Zn", "Zn", "Zn", "Zn", "Zn", "Zn", "Zn", "Zn", "Zn"], "positions_A": [[-9.873, 12.756, 22.217], [-7.905, 14.53, 19.879], [-9.744, 14.677, 21.119], [-7.983, 12.669, 21.142], [-6.013, 8.916, 22.23], [-4.236, 10.883, 19.889], [-6.096, 10.804, 21.144], [-4.095, 9.038, 21.126], [-6.088, 12.695, 22.305], [-4.199, 14.572, 19.961], [-6.104, 14.549, 21.102], [-4.218, 12.685, 21.122], [-2.166, 5.432, 22.032], [-0.183, 7.208, 19.703], [-2.052, 7.346, 20.767], [-0.345, 5.274, 20.821], [-2.076, 9.098, 22.039], [-0.309, 11.09, 19.714], [-2.234, 10.929, 20.842], [-0.168, 9.217, 20.77], [-6.863, 8.774, 16.618], [-4.376, 8.116, 16.903], [-8.742, 6.886, 16.953], [-6.266, 6.252, 16.594], [-3.758, 5.628, 16.547], [-1.255, 4.994, 16.583], [1.27, 4.392, 16.608], [-5.642, 3.751, 16.549], [-3.145, 3.13, 16.863], [-0.615, 2.518, 16.951], [1.871, 1.86, 16.63], [-0.012, -0.016, 17.012], [-5.841, 7.718, 14.248], [-3.338, 7.092, 14.248], [-7.718, 5.841, 14.248], [-5.215, 5.215, 14.248], [-2.712, 4.589, 14.248], [-0.209, 3.964, 14.248], [2.295, 3.338, 14.248], [-0.834, 6.467, 14.248], [-2.086, 2.086, 14.248], [0.417, 1.46, 14.248], [-8.344, 8.344, 14.248], [-6.467, 10.222, 14.248], [-6.884, 8.761, 11.903], [-4.381, 8.136, 11.903], [-8.761, 6.884, 11.903], [-6.258, 6.258, 11.903], [-3.755, 5.632, 11.903], [-1.252, 5.006, 11.903], [1.252, 4.381, 11.903], [-5.632, 3.755, 11.903], [-3.129, 3.129, 11.903], [-0.626, 2.503, 11.903], [1.877, 1.877, 11.903], [0.0, 0.0, 11.903], [-5.841, 7.718, 9.577], [-3.338, 7.092, 9.577], [-7.718, 5.841, 9.577], [-5.215, 5.215, 9.577], [-2.712, 4.589, 9.577], [-0.209, 3.964, 9.577], [2.295, 3.338, 9.577], [-0.834, 6.467, 9.577], [-2.086, 2.086, 9.577], [0.417, 1.46, 9.577], [-8.344, 8.344, 9.577], [-6.467, 10.222, 9.577], [-6.884, 8.761, 7.187], [-4.381, 8.136, 7.187], [-8.761, 6.884, 7.187], [-6.258, 6.258, 7.187], [-3.755, 5.632, 7.187], [-1.252, 5.006, 7.187], [1.252, 4.381, 7.187], [-5.632, 3.755, 7.187], [-3.129, 3.129, 7.187], [-0.626, 2.503, 7.187], [1.877, 1.877, 7.187], [0.0, 0.0, 7.187]]}}], "run_times": ["starting structure from the learned potential PET-MAD, 2 runs (68 to 80 atoms): 87 to 105 s each on 16 vCPUs (AMD EPYC).", "r²SCAN+rVV10 relaxation in our DFT code, 2 runs (68 to 80 atoms): 526 to 906 s each on 16 vCPUs (AMD EPYC, Intel Xeon).", "r²SCAN+rVV10 single point in our DFT code, 2 runs (68 to 80 atoms): 64 to 106 s each on 60 vCPUs (AMD EPYC, Intel Xeon).", "r²SCAN+rVV10 single points on the whole and its two parts in our DFT code, 2 runs (68 to 80 atoms): 350 to 351 s each on 16 vCPUs (AMD EPYC)."]}